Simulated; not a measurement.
{"formula": "C6H17Cl3GeO2P2", "space_group": "P-1", "property": "effective masses", "method": {"name": "r²SCAN+rVV10 without spin–orbit coupling or phonons, as the bare bands' conductivity masses, averaged over each edge's carriers at 300 K", "program": "The DFT code and BoltzTraP2 26.3.1"}, "notes": ["A carrier's mass is the harmonic mean over directions.", "The distance to the next band is the least at one k-point, among the states within 0.1 eV of the edge.", "A density-of-states mass gives the effective density of states at 300 K, and can lie under the conductivity mass where a band isn't parabolic.", "Values are capped at 50 mₑ. A heavier mass is only rough, and the interpolation's noise can make it far too light.", "Coordinates of k are in the reciprocal axes of the conventional cell.", "The remaining notes are on the crystal's structure and ground state.", "In a crystal of molecules, the gap in r²SCAN+rVV10 was typically 35 to 45% narrower than by G₀W₀ in our tests."], "structure": {"cell": {"a": 8.88, "b": 9.217, "c": 11.095, "alpha": 66.74, "beta": 89.23, "gamma": 60.64}, "sites": [["Ge", "2i", 0.1757, 0.4198, 0.0901], ["H", "2i", -0.0242, 0.9535, 0.6633], ["H", "2i", 0.0167, 0.122, 0.5455], ["H", "2i", 0.065, 0.8346, 0.9483], ["H", "2i", 0.0768, 0.4198, 0.6204], ["H", "2i", 0.168, 0.6702, 0.3308], ["H", "2i", 0.1642, 0.2878, 0.5289], ["H", "2i", 0.1828, 0.9107, 1.0105], ["H", "2i", 0.1969, 0.8897, 0.6471], ["H", "2i", 0.2809, 0.1459, 0.8353], ["H", "2i", 0.2901, 0.7571, 0.9367], ["H", "2i", 0.3136, 0.4733, 0.7539], ["H", "2i", 0.3796, 0.006, 0.7516], ["H", "2i", 0.3613, 0.7661, 0.4655], ["H", "2i", 0.4, 0.9395, 0.3538], ["H", "2i", 0.4923, 0.2377, 0.8155], ["H", "2i", 0.4961, 0.1836, 0.4704], ["H", "2i", 0.4777, 0.5789, 0.2892], ["C", "2i", 0.068, 1.0019, 0.644], ["C", "2i", 0.164, 0.8739, 0.9323], ["C", "2i", 0.1956, 0.3028, 0.6168], ["C", "2i", 0.2574, 0.1266, 0.7477], ["C", "2i", 0.4281, 0.3757, 0.7303], ["C", "2i", 0.4593, 0.8063, 0.4436], ["P", "2i", 0.0928, 0.0653, 0.7715], ["P", "2i", 0.3558, 0.3721, 0.5825], ["O", "2i", 0.0866, 0.7689, 0.2341], ["O", "2i", 0.2734, 0.562, 0.4632], ["Cl", "2i", 0.0802, 0.3259, 0.2859], ["Cl", "2i", 0.2833, 0.1454, 0.0716], ["Cl", "2i", 0.4436, 0.3506, 0.1939]], "relaxed_in": "r²SCAN+rVV10", "starting_structure": "a measured one from the Crystallography Open Database"}, "values": {"electron_mass_mₑ": 6.8, "electron_masses_by_direction_mₑ": {"at 7° from a": 3.0, "at 22° from [1−1−1]": 14, "at 17° from [01−1]": 30}, "electron_density_of_states_mass_mₑ": 6.0, "effective_density_of_conduction_states_at_300_K_per_cm3": 3.7e+20, "conduction_bottom_at": "Γ", "distance_to_the_next_conduction_band_eV": 0.25, "hole_mass_mₑ": 48, "hole_masses_by_direction_mₑ": {"along b": 24, "at 6° from [1−11]": "over 50", "at 21° from [10−1]": "over 50"}, "hole_density_of_states_mass_mₑ": 13, "effective_density_of_valence_states_at_300_K_per_cm3": 1.2e+21, "valence_top_at": "zone-boundary point k = (0, 0.5, 0.5)", "distance_to_the_next_valence_band_eV": 0.67}, "ground_state": {"method": "r²SCAN+rVV10", "program": "dft", "energy_above_hull_meV_per_atom": 10, "magnetic_order": "none"}, "notes_on_the_results": {"notes": ["Holes, whose edge lies at the zone-boundary point k = (0, 0.5, 0.5): 24.0 mₑ along b, 53 at 6° from [1−11] and 520 at 21° from [10−1], with a harmonic mean of 48.0. Their density-of-states mass, with all bands and valleys, is 13.2 mₑ. At the edge's own wavevector, the next band lies 0.73 eV lower. Among the states within 0.1 eV of the edge, that vertical distance falls to about 0.67 eV."], "on_the_method": {"known_error": "We have no test on crystals of molecules or on bands as narrow as its electrons' and holes', whose masses depend strongly on the functional, and whose real carriers often hop as small polarons."}}, "run_times": {"this_property": ["r²SCAN+rVV10 single point with band energies, 6 runs (62 atoms, 18 k-points): from 12 s (bands at 1 k-point) to 83 s (bands at 320 k-points) on 16 vCPUs (Intel Xeon), summing to 5.2 min.", "BoltzTraP2, band interpolation and Boltzmann transport (62 atoms, 4 bands, 280 irreducible k-points): 3 s on 4 vCPUs (AMD EPYC).", "Together these used 83 vCPU-minutes."]}}